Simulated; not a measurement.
{"formula": "CaMn(PO4)2", "space_group": "P-3", "property": "magnetic ground state among collinear orders", "method": {"name": "r²SCAN+U (U = 1.7 eV on Mn)", "program": "dft", "known_error": "On oxides and halides with a U in our tests, it told rightly whether a magnet has a net moment or is an antiferromagnet in 158 of 184, missed measured ordered moments by 0.3 μB on average, and gave an order to 10 of 11 that really have none. Its competing phases and elements may have used any of our builds. Put on one zero, their energies agreed within 0.13 meV per atom in nine of ten, but about one magnetic run in fifty ended in another state."}, "notes": ["The moments are spins alone, and a site's is that within a sphere whose radius is about 0.4 of its atom's shortest bond.", "In our tests on oxides, the gap in r²SCAN with a U missed measured ones by 0.5 eV on average, and was about as often too wide as too narrow."], "caution": "Some of these results are doubtful; see the notes after them.", "values": {"magnetic_order": "ferromagnetic", "kind_of_order_is_decided_in_this_method": false, "net_moment_μB_per_formula_unit": 3.0, "magnetisation_T": 0.26, "site_moments_μB": {"Mn": 2.6}, "list_of_orders": [{"order": "spins opposed in none of the Mn–Mn pairs at 4.74 Å and all at 6.89 Å", "energy_meV_per_magnetic_atom": 0.0}, {"order": "parallel spins", "energy_meV_per_magnetic_atom": 0}, {"order": "spins opposed in 2/3 of the Mn–Mn pairs at 4.74 Å and half at 6.89 Å", "energy_meV_per_magnetic_atom": 1.2}, {"order": "spins opposed in 2/3 of the Mn–Mn pairs at 4.74 Å and all at 6.89 Å", "energy_meV_per_magnetic_atom": 1.2}]}, "structure": {"cell": {"a": 4.737, "c": 6.89}, "sites": [["Ca", "1a", 0, 0, 0], ["Mn", "1b", 0, 0, 0.5], ["P", "2d", "1/3", "2/3", 0.2615], ["O", "2d", "1/3", "2/3", 0.0428], ["O", "6g", 0.0513, 0.3343, 0.3316]], "relaxed_in": "r²SCAN+U (U = 1.7 eV on Mn)", "starting_structure": "a calculated one from the Alexandria database"}, "ground_state": {"method": "r²SCAN+U", "program": "dft", "energy_above_hull_meV_per_atom": 45}, "notes_on_the_results": {"notes": ["By their coarse meshes of k-points, the list's energies can be several meV off.", "The crystal lies 45 meV per atom above another structure of this formula, one from OQMD in space group C2/m.", "The magnetic order is undecided, since the lowest states are too close to rank with confidence. One of them has opposed spins and no net moment, and the values are for another.", "This is the lowest state found from six collinear starts. The list's distances and energies, per Mn, are from rougher runs with fewer k-points, on the structure relaxed from parallel spins. With the full k-points, and relaxed only where that promised a gain, the best other state lies within 0.1 meV per Mn of it. The gap depends on the order: in r²SCAN+U and on the same k-points, another state, with opposed spins and no net moment, has a gap that is 0.06 eV wider. The list leaves out further states, from +1.2 up."]}}